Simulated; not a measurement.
{"material": "amorphous Sr₀.₉Hf₀.₁O₁.₁ on Ge", "family": "amorphous insulators on silicon, germanium and other cubic channels", "design": {"channel": "Ge", "host": "Sr", "guest": "Hf", "share": 0.1, "nitrogen": 0}, "what": "one periodic stack of amorphous Sr₀.₉Hf₀.₁O₁.₁ and Ge(001), with two interfaces", "formula": "Hf6Sr53Ge88O81", "method": "A stack is periodic, with two abrupt interfaces on Ge(001), and has no native oxide, interlayer, hydrogen or fixed charge. The insulator has just enough extra anions to take the electrons of the faces' cut bonds. The insulator was melted and quenched between the faces by the learned potential PET-MAD, with every mass set to 25 u, under restraints that keep the channel whole, its back bonds free of anions, the anions apart and the film unpolarised. Then r²SCAN relaxed it for up to about eight steps at one k-point, with the channel's inner planes held, and lined up the two sides by the potentials at their atoms. The insulator's edges are medians over 6 cells of the glass alone, which PET-MAD quenched and r²SCAN relaxed. They are from PBE0 with 1/ε∞ of exact exchange, in one snapshot of PET-MAD's zero-point and 300 K vibrations. The channel's edges are HSE06's at r²SCAN's lattice, with the valence edge raised as spin–orbit coupling raises r²SCAN's. The code is our DFT code, but for the channel's lattice and spin–orbit shift and the glass's ε∞, which are VASP's.", "check_against_measurements": {"summary": "This method failed its check, against internal photoemission from one group on 12 channels and photoemission from seven groups on silicon. Between channels, a change in the insulator's conduction edge over the channel's valence edge was 0.68 eV off (root mean square), where 0.5 was allowed and predicting no change gives 0.70. A change of insulator was 0.69 eV off for electrons, against 0.64, and 0.87 for holes, against 0.92. Without silica, both were about twice as far off as predicting no change. Against internal photoemission, the conduction edges of insulators other than silica lay 0.5 eV too low on silicon, on average, and 0.5 eV too high on germanium. Barriers for holes were 0.7 eV too high on average, and Al₂O₃'s and HfO₂'s on silicon 0.9 to 2.3 eV too high. Nine of the alloy channels weren't compared, SiGe among them. The channel's gap, which the barrier for electrons subtracts, is unchecked, as are the density, the permittivity and the bonds.", "properties": {}}, "caveats": ["The potential feels no long-range field, and it sets where the ions near the interface end up, and so the interface's dipole. Melting eight pairs again in r²SCAN moved their mean barriers by up to 0.7 eV, and the standard errors leave that out.", "A stack has a gap if r²SCAN gives it over 0.3 eV at its one k-point. The others are averaged in, and the mean is unsound if they are the majority.", "By our own rule, a cell is partly crystallised if its cations' strongest Bragg peak is over half a perfect crystal's. Glassy ones have 0.15 to 0.4 of it, and some lie between.", "The hybrid's gaps of these glasses can miss those of real films by about 2 eV either way. Silica's is 9.9 eV against a measured 8.9 (Afanas'ev and Stesmans, 2000)."], "this_stack": {"electron_barrier_ev": 1.468, "hole_barrier_ev": 2.262, "r2scan_gap_at_one_k_point_ev": 0.911}, "mean_of_all_stacks": {"electron_barrier_ev": 1.905, "hole_barrier_ev": 1.825, "percent_with_a_gap": 90.0}, "partly_crystallised": false, "strongest_bragg_peak_of_the_cations": 0.303, "mean_atom_of_the_channel_faces": {"bonds_to_insulator_anions": 2.062, "bonds_to_insulator_cations": 0.0, "bonds_along_the_face": 0.0, "share_with_under_four_bonds": 0.0}, "largest_force_left_ev_angstrom": 0.058, "quench_ps": 14.1, "structure_from_learned_potential": {"lattice_angstrom": [[11.361, 0.0, 0.0], [0.0, 11.361, 0.0], [0.0, 0.0, 37.3]], "sites_fractional": [["Ge", 0.0192, 0.0133, 0.3806], ["Ge", 0.2353, 0.2355, 0.3801], ["Ge", 0.9897, 0.4885, 0.3792], ["Ge", 0.2695, 0.7626, 0.3812], ["Ge", 0.4789, 0.9786, 0.3818], ["Ge", 0.7655, 0.2728, 0.3811], ["Ge", 0.5216, 0.5149, 0.3841], ["Ge", 0.7314, 0.7275, 0.3813], ["Ge", 0.1285, 0.3756, 0.3424], ["Ge", 0.3754, 0.122, 0.3435], ["Ge", 0.129, 0.8727, 0.3432], ["Ge", 0.3837, 0.6253, 0.3445], ["Ge", 0.6242, 0.3775, 0.3431], ["Ge", 0.8736, 0.1244, 0.3445], ["Ge", 0.6197, 0.869, 0.344], ["Ge", 0.8752, 0.6262, 0.3423], ["Ge", 0.999, 0.2495, 0.3053], ["Ge", 0.25, 0.0002, 0.3048], ["Ge", 0.0009, 0.7514, 0.3053], ["Ge", 0.2543, 0.503, 0.306], ["Ge", 0.4999, 0.2497, 0.3059], ["Ge", 0.7479, 0.998, 0.3066], ["Ge", 0.4996, 0.7489, 0.3043], ["Ge", 0.7498, 0.5003, 0.3046], ["Ge", 0.125, 0.125, 0.2665], ["Ge", 0.375, 0.375, 0.2665], ["Ge", 0.125, 0.625, 0.2665], ["Ge", 0.375, 0.875, 0.2665], ["Ge", 0.625, 0.125, 0.2665], ["Ge", 0.875, 0.375, 0.2665], ["Ge", 0.625, 0.625, 0.2665], ["Ge", 0.875, 0.875, 0.2665], ["Ge", 0.0, 0.0, 0.2284], ["Ge", 0.25, 0.25, 0.2284], ["Ge", 0.0, 0.5, 0.2284], ["Ge", 0.25, 0.75, 0.2284], ["Ge", 0.5, 0.0, 0.2284], ["Ge", 0.75, 0.25, 0.2284], ["Ge", 0.5, 0.5, 0.2284], ["Ge", 0.75, 0.75, 0.2284], ["Ge", 0.125, 0.375, 0.1904], ["Ge", 0.375, 0.125, 0.1904], ["Ge", 0.125, 0.875, 0.1904], ["Ge", 0.375, 0.625, 0.1904], ["Ge", 0.625, 0.375, 0.1904], ["Ge", 0.875, 0.125, 0.1904], ["Ge", 0.625, 0.875, 0.1904], ["Ge", 0.875, 0.625, 0.1904], ["Ge", 0.0, 0.25, 0.1523], ["Ge", 0.25, 0.0, 0.1523], ["Ge", 0.0, 0.75, 0.1523], ["Ge", 0.25, 0.5, 0.1523], ["Ge", 0.5, 0.25, 0.1523], ["Ge", 0.75, 0.0, 0.1523], ["Ge", 0.5, 0.75, 0.1523], ["Ge", 0.75, 0.5, 0.1523], ["Ge", 0.125, 0.125, 0.1142], ["Ge", 0.375, 0.375, 0.1142], ["Ge", 0.125, 0.625, 0.1142], ["Ge", 0.375, 0.875, 0.1142], ["Ge", 0.625, 0.125, 0.1142], ["Ge", 0.875, 0.375, 0.1142], ["Ge", 0.625, 0.625, 0.1142], ["Ge", 0.875, 0.875, 0.1142], ["Ge", 0.0032, 0.0001, 0.0754], ["Ge", 0.2468, 0.2511, 0.0743], ["Ge", 0.9918, 0.5099, 0.0757], ["Ge", 0.252, 0.7513, 0.0753], ["Ge", 0.4997, 0.9983, 0.0763], ["Ge", 0.7473, 0.2588, 0.0749], ["Ge", 0.5065, 0.5004, 0.0731], ["Ge", 0.7561, 0.7459, 0.0748], ["Ge", 0.1165, 0.3842, 0.0387], ["Ge", 0.3768, 0.1224, 0.0377], ["Ge", 0.1328, 0.8798, 0.0359], ["Ge", 0.379, 0.6279, 0.0365], ["Ge", 0.6459, 0.3958, 0.0303], ["Ge", 0.8756, 0.1305, 0.0406], ["Ge", 0.627, 0.8733, 0.0388], ["Ge", 0.8587, 0.6115, 0.032], ["Ge", 0.9824, 0.2661, 0.0015], ["Ge", 0.2837, 0.978, 0.9946], ["Ge", 0.0155, 0.7366, 0.0018], ["Ge", 0.2311, 0.5202, 0.0009], ["Ge", 0.517, 0.243, 0.0034], ["Ge", 0.7326, 0.024, 0.0042], ["Ge", 0.4958, 0.7628, 0.9978], ["Ge", 0.7651, 0.4401, 0.9666], ["O", 0.9134, 0.0367, 0.8962], ["O", 0.1015, 0.5904, 0.8692], ["Hf", 0.4878, 0.8296, 0.6785], ["Sr", 0.7197, 0.3526, 0.7182], ["Sr", 0.7836, 0.7552, 0.9465], ["O", 0.3504, 0.6399, 0.7914], ["O", 0.2678, 0.2783, 0.4242], ["O", 0.037, 0.1439, 0.5152], ["O", 0.1262, 0.0287, 0.6498], ["O", 0.6448, 0.6056, 0.4015], ["Sr", 0.9959, 0.4973, 0.6898], ["O", 0.9722, 0.3084, 0.6531], ["Sr", 0.4943, 0.4685, 0.7778], ["O", 0.3723, 0.8726, 0.3989], ["O", 0.4599, 0.752, 0.5054], ["O", 0.6671, 0.3807, 0.9344], ["O", 0.7166, 0.2432, 0.4245], ["O", 0.7592, 0.4651, 0.6627], ["O", 0.7496, 0.1916, 0.6634], ["O", 0.5312, 0.5665, 0.8715], ["O", 0.5193, 0.6738, 0.658], ["Sr", 0.1423, 0.1232, 0.4591], ["O", 0.0685, 0.199, 0.9691], ["O", 0.4587, 0.4579, 0.4225], ["O", 0.6912, 0.5474, 0.7554], ["Sr", 0.1964, 0.0046, 0.5394], ["Hf", 0.9861, 0.1484, 0.8601], ["O", 0.6486, 0.3223, 0.6031], ["O", 0.0098, 0.9208, 0.5743], ["Sr", 0.2433, 0.489, 0.4454], ["Sr", 0.3098, 0.1205, 0.6244], ["O", 0.1239, 0.1275, 0.3913], ["Sr", 0.9745, 0.1278, 0.6902], ["O", 0.7199, 0.9446, 0.4892], ["O", 0.2552, 0.0279, 0.9499], ["Sr", 0.5274, 0.7604, 0.8945], ["Sr", 0.2486, 0.6423, 0.7304], ["O", 0.1413, 0.6505, 0.5867], ["Sr", 0.9184, 0.4938, 0.8808], ["O", 0.1958, 0.4583, 0.7015], ["O", 0.4686, 0.9823, 0.6528], ["Sr", 0.6924, 0.6445, 0.6959], ["Hf", 0.4738, 0.1859, 0.7746], ["O", 0.8793, 0.2808, 0.8723], ["Sr", 0.4744, 0.4831, 0.9393], ["O", 0.3781, 0.3021, 0.6475], ["O", 0.0865, 0.9285, 0.8396], ["Sr", 0.4785, 0.0673, 0.9402], ["Sr", 0.2716, 0.2428, 0.8382], ["O", 0.4059, 0.077, 0.8158], ["Sr", 0.4176, 0.8596, 0.7806], ["O", 0.7079, 0.0942, 0.5586], ["O", 0.901, 0.3984, 0.7496], ["Sr", 0.8116, 0.2914, 0.8066], ["O", 0.1303, 0.8125, 0.4991], ["Sr", 0.7709, 0.1734, 0.925], ["O", 0.3377, 0.3162, 0.7803], ["Sr", 0.0935, 0.821, 0.6277], ["O", 0.9987, 0.7911, 0.9569], ["Sr", 0.8089, 0.5042, 0.4453], ["O", 0.1351, 0.64, 0.9896], ["Sr", 0.8815, 0.8803, 0.8531], ["O", 0.5408, 0.2538, 0.5043], ["Sr", 0.3215, 0.8416, 0.4679], ["O", 0.0538, 0.5968, 0.7621], ["Sr", 0.6619, 0.7502, 0.484], ["Sr", 0.2344, 0.275, 0.9346], ["O", 0.227, 0.4437, 0.507], ["O", 0.8783, 0.6584, 0.7188], ["O", 0.2666, 0.4886, 0.9557], ["O", 0.5922, 0.1239, 0.8926], ["Hf", 0.0012, 0.782, 0.7336], ["O", 0.8383, 0.5088, 0.8203], ["Sr", 0.5637, 0.3377, 0.8735], ["Sr", 0.5153, 0.4594, 0.6298], ["Sr", 0.1639, 0.676, 0.9238], ["O", 0.3579, 0.3652, 0.8845], ["O", 0.5556, 0.6981, 0.9583], ["Sr", 0.6248, 0.0521, 0.8338], ["Sr", 0.2515, 0.9647, 0.8724], ["O", 0.8438, 0.5495, 0.9444], ["Sr", 0.0038, 0.7564, 0.4478], ["O", 0.1808, 0.2484, 0.5829], ["O", 0.6232, 0.1294, 0.9852], ["Sr", 0.3693, 0.2992, 0.5436], ["O", 0.5845, 0.2905, 0.8111], ["Sr", 0.7432, 0.9074, 0.7629], ["O", 0.8882, 0.3158, 0.5817], ["Sr", 0.1118, 0.7201, 0.8151], ["Sr", 0.062, 0.3405, 0.5382], ["Sr", 0.324, 0.5665, 0.8544], ["O", 0.3832, 0.4724, 0.5818], ["O", 0.8636, 0.072, 0.8209], ["O", 0.1234, 0.1653, 0.7316], ["O", 0.3166, 0.7673, 0.8857], ["Sr", 0.4945, 0.2466, 0.4435], ["O", 0.413, 0.0922, 0.5702], ["Sr", 0.2286, 0.9793, 0.7105], ["Sr", 0.7092, 0.293, 0.5439], ["O", 0.7845, 0.7863, 0.4214], ["Hf", 0.8053, 0.328, 0.6317], ["O", 0.886, 0.7501, 0.7885], ["O", 0.7955, 0.9781, 0.9637], ["O", 0.9824, 0.9742, 0.4248], ["Hf", 0.871, 0.5686, 0.7701], ["O", 0.3987, 0.0886, 0.7344], ["O", 0.3679, 0.8141, 0.7149], ["O", 0.4061, 0.8815, 0.9789], ["Sr", 0.3136, 0.6181, 0.5435], ["O", 0.7457, 0.7549, 0.8845], ["O", 0.0161, 0.5376, 0.4233], ["Sr", 0.5838, 0.092, 0.7012], ["O", 0.0917, 0.7476, 0.6896], ["O", 0.8566, 0.6401, 0.4903], ["O", 0.6278, 0.86, 0.7076], ["Sr", 0.113, 0.3555, 0.7642], ["Sr", 0.0128, 0.1412, 0.6019], ["O", 0.4377, 0.2696, 0.9631], ["O", 0.9308, 0.9423, 0.729], ["O", 0.6044, 0.8496, 0.8121], ["Sr", 0.8697, 0.0085, 0.5304], ["Sr", 0.7551, 0.0118, 0.4325], ["O", 0.2162, 0.7057, 0.4216], ["O", 0.3101, 0.0447, 0.487], ["Sr", 0.5915, 0.1131, 0.6089], ["O", 0.1464, 0.8435, 0.7602], ["O", 0.8636, 0.3179, 0.9729], ["O", 0.6328, 0.0963, 0.7648], ["Sr", 0.0489, 0.0357, 0.7818], ["Sr", 0.0229, 0.0056, 0.9483], ["O", 0.5425, 0.0397, 0.4196], ["Sr", 0.3166, 0.2873, 0.7084], ["Sr", 0.68, 0.6585, 0.8304], ["O", 0.5247, 0.3062, 0.7318], ["O", 0.8747, 0.3843, 0.3918], ["Sr", 0.5294, 0.0381, 0.5179], ["Sr", 0.0096, 0.7231, 0.5423], ["O", 0.1464, 0.1531, 0.8852], ["Sr", 0.2202, 0.4271, 0.6217], ["O", 0.0623, 0.2285, 0.8152]]}, "structure_after_r2scan": {"lattice_angstrom": [[11.361, 0.0, 0.0], [0.0, 11.361, 0.0], [0.0, 0.0, 37.3]], "sites_fractional": [["Ge", 0.0171, 0.0118, 0.3799], ["Ge", 0.232, 0.232, 0.3796], ["Ge", 0.9846, 0.4828, 0.379], ["Ge", 0.2659, 0.7604, 0.3803], ["Ge", 0.475, 0.976, 0.3821], ["Ge", 0.7646, 0.2691, 0.3808], ["Ge", 0.5185, 0.5117, 0.3835], ["Ge", 0.7281, 0.7227, 0.3811], ["Ge", 0.1267, 0.3739, 0.3424], ["Ge", 0.3749, 0.1211, 0.3435], ["Ge", 0.126, 0.8709, 0.3428], ["Ge", 0.3816, 0.6235, 0.3442], ["Ge", 0.624, 0.3755, 0.3431], ["Ge", 0.873, 0.1231, 0.344], ["Ge", 0.6182, 0.8682, 0.3443], ["Ge", 0.8726, 0.6228, 0.3422], ["Ge", 0.9982, 0.2484, 0.3048], ["Ge", 0.2489, 0.9991, 0.3045], ["Ge", 0.9987, 0.7491, 0.3047], ["Ge", 0.2526, 0.5014, 0.3054], ["Ge", 0.4993, 0.2485, 0.3053], ["Ge", 0.7471, 0.9966, 0.306], ["Ge", 0.4986, 0.7478, 0.3041], ["Ge", 0.7483, 0.4987, 0.304], ["Ge", 0.125, 0.125, 0.2665], ["Ge", 0.375, 0.375, 0.2665], ["Ge", 0.125, 0.625, 0.2665], ["Ge", 0.375, 0.875, 0.2665], ["Ge", 0.625, 0.125, 0.2665], ["Ge", 0.875, 0.375, 0.2665], ["Ge", 0.625, 0.625, 0.2665], ["Ge", 0.875, 0.875, 0.2665], ["Ge", 0.0, 0.0, 0.2284], ["Ge", 0.25, 0.25, 0.2284], ["Ge", 0.0, 0.5, 0.2284], ["Ge", 0.25, 0.75, 0.2284], ["Ge", 0.5, 0.0, 0.2284], ["Ge", 0.75, 0.25, 0.2284], ["Ge", 0.5, 0.5, 0.2284], ["Ge", 0.75, 0.75, 0.2284], ["Ge", 0.125, 0.375, 0.1904], ["Ge", 0.375, 0.125, 0.1904], ["Ge", 0.125, 0.875, 0.1904], ["Ge", 0.375, 0.625, 0.1904], ["Ge", 0.625, 0.375, 0.1904], ["Ge", 0.875, 0.125, 0.1904], ["Ge", 0.625, 0.875, 0.1904], ["Ge", 0.875, 0.625, 0.1904], ["Ge", 0.0, 0.25, 0.1523], ["Ge", 0.25, 0.0, 0.1523], ["Ge", 0.0, 0.75, 0.1523], ["Ge", 0.25, 0.5, 0.1523], ["Ge", 0.5, 0.25, 0.1523], ["Ge", 0.75, 0.0, 0.1523], ["Ge", 0.5, 0.75, 0.1523], ["Ge", 0.75, 0.5, 0.1523], ["Ge", 0.125, 0.125, 0.1142], ["Ge", 0.375, 0.375, 0.1142], ["Ge", 0.125, 0.625, 0.1142], ["Ge", 0.375, 0.875, 0.1142], ["Ge", 0.625, 0.125, 0.1142], ["Ge", 0.875, 0.375, 0.1142], ["Ge", 0.625, 0.625, 0.1142], ["Ge", 0.875, 0.875, 0.1142], ["Ge", 0.0028, 0.9988, 0.0764], ["Ge", 0.2461, 0.2502, 0.0751], ["Ge", 0.9928, 0.5085, 0.0758], ["Ge", 0.251, 0.7501, 0.0758], ["Ge", 0.4991, 0.9978, 0.0771], ["Ge", 0.7463, 0.2577, 0.0756], ["Ge", 0.5063, 0.4991, 0.0737], ["Ge", 0.757, 0.7446, 0.0756], ["Ge", 0.1128, 0.3767, 0.0387], ["Ge", 0.3743, 0.1204, 0.0389], ["Ge", 0.1268, 0.8749, 0.0367], ["Ge", 0.3749, 0.6223, 0.0373], ["Ge", 0.6417, 0.3897, 0.0306], ["Ge", 0.8709, 0.1244, 0.0419], ["Ge", 0.6236, 0.8686, 0.0401], ["Ge", 0.8547, 0.607, 0.033], ["Ge", 0.9774, 0.2549, 0.0022], ["Ge", 0.278, 0.9755, 0.9981], ["Ge", 0.0115, 0.7299, 0.003], ["Ge", 0.2267, 0.5137, 0.0016], ["Ge", 0.5136, 0.2362, 0.0036], ["Ge", 0.7289, 0.017, 0.0054], ["Ge", 0.4906, 0.7586, 0.9995], ["Ge", 0.7571, 0.4264, 0.9689], ["O", 0.895, 0.0177, 0.8967], ["O", 0.085, 0.5764, 0.8713], ["Hf", 0.4632, 0.8053, 0.6781], ["Sr", 0.7004, 0.3275, 0.7187], ["Sr", 0.7776, 0.7455, 0.9474], ["O", 0.3344, 0.6188, 0.7924], ["O", 0.2637, 0.2764, 0.4236], ["O", 0.0222, 0.1345, 0.515], ["O", 0.1067, 0.0103, 0.6494], ["O", 0.6401, 0.6027, 0.4013], ["Sr", 0.9747, 0.4766, 0.6895], ["O", 0.952, 0.2849, 0.6541], ["Sr", 0.4732, 0.4412, 0.778], ["O", 0.3672, 0.8705, 0.398], ["O", 0.4516, 0.7497, 0.5041], ["O", 0.6604, 0.3708, 0.9359], ["O", 0.7106, 0.2306, 0.4229], ["O", 0.7425, 0.443, 0.6637], ["O", 0.7289, 0.172, 0.6657], ["O", 0.5148, 0.5491, 0.8748], ["O", 0.4948, 0.649, 0.6582], ["Sr", 0.1329, 0.1268, 0.4589], ["O", 0.0599, 0.1885, 0.9693], ["O", 0.4547, 0.4541, 0.4218], ["O", 0.6685, 0.5256, 0.7571], ["Sr", 0.1801, 0.9889, 0.5373], ["Hf", 0.9676, 0.1295, 0.8608], ["O", 0.6307, 0.2982, 0.6042], ["O", 0.9988, 0.9063, 0.5728], ["Sr", 0.2371, 0.4848, 0.4443], ["Sr", 0.2894, 0.1059, 0.6229], ["O", 0.1235, 0.1226, 0.3915], ["Sr", 0.9511, 0.1009, 0.6893], ["O", 0.7096, 0.9374, 0.4874], ["O", 0.2498, 0.0259, 0.954], ["Sr", 0.5191, 0.7501, 0.8927], ["Sr", 0.2268, 0.6201, 0.7317], ["O", 0.1291, 0.6308, 0.5857], ["Sr", 0.8973, 0.484, 0.8831], ["O", 0.1719, 0.4341, 0.705], ["O", 0.4443, 0.9605, 0.6534], ["Sr", 0.6681, 0.619, 0.6962], ["Hf", 0.4472, 0.1589, 0.7748], ["O", 0.8672, 0.2651, 0.8743], ["Sr", 0.4719, 0.4802, 0.9398], ["O", 0.3561, 0.2865, 0.6473], ["O", 0.0658, 0.9042, 0.8392], ["Sr", 0.4686, 0.054, 0.9428], ["Sr", 0.248, 0.2258, 0.8384], ["O", 0.3791, 0.0535, 0.8173], ["Sr", 0.4018, 0.8364, 0.7801], ["O", 0.6909, 0.0754, 0.5583], ["O", 0.8787, 0.3775, 0.751], ["Sr", 0.7967, 0.276, 0.8087], ["O", 0.1256, 0.8047, 0.4989], ["Sr", 0.7595, 0.1594, 0.9259], ["O", 0.3153, 0.2914, 0.7805], ["Sr", 0.0807, 0.8024, 0.6263], ["O", 0.9929, 0.7832, 0.9582], ["Sr", 0.8087, 0.5102, 0.4448], ["O", 0.1294, 0.6318, 0.9908], ["Sr", 0.8607, 0.8624, 0.8529], ["O", 0.5278, 0.2403, 0.5039], ["Sr", 0.3139, 0.8393, 0.4664], ["O", 0.0296, 0.5817, 0.7615], ["Sr", 0.6526, 0.744, 0.483], ["Sr", 0.2272, 0.2634, 0.935], ["O", 0.2112, 0.4317, 0.5057], ["O", 0.8531, 0.6381, 0.7195], ["O", 0.2632, 0.4799, 0.9568], ["O", 0.5787, 0.107, 0.894], ["Hf", 0.9803, 0.759, 0.7326], ["O", 0.8218, 0.4884, 0.8214], ["Sr", 0.5432, 0.317, 0.8748], ["Sr", 0.4959, 0.4377, 0.6284], ["Sr", 0.1535, 0.6658, 0.9245], ["O", 0.3384, 0.3474, 0.8836], ["O", 0.5487, 0.6991, 0.9593], ["Sr", 0.6066, 0.0363, 0.8338], ["Sr", 0.2413, 0.9464, 0.8668], ["O", 0.8363, 0.5389, 0.9489], ["Sr", 0.0022, 0.7556, 0.4468], ["O", 0.1638, 0.2377, 0.5823], ["O", 0.6188, 0.1211, 0.9866], ["Sr", 0.3512, 0.2812, 0.5409], ["O", 0.5635, 0.2639, 0.8124], ["Sr", 0.719, 0.8784, 0.7626], ["O", 0.8708, 0.2986, 0.5827], ["Sr", 0.0853, 0.699, 0.8152], ["Sr", 0.045, 0.331, 0.5377], ["Sr", 0.3083, 0.552, 0.8555], ["O", 0.3671, 0.4542, 0.5798], ["O", 0.8422, 0.0564, 0.8225], ["O", 0.0984, 0.1395, 0.7317], ["O", 0.3069, 0.7542, 0.8866], ["Sr", 0.4896, 0.2407, 0.4425], ["O", 0.3958, 0.0775, 0.5692], ["Sr", 0.2052, 0.9563, 0.7098], ["Sr", 0.6919, 0.2758, 0.5445], ["O", 0.7833, 0.7759, 0.4216], ["Hf", 0.7864, 0.3055, 0.6327], ["O", 0.859, 0.7269, 0.7908], ["O", 0.7907, 0.9688, 0.9653], ["O", 0.9769, 0.9713, 0.4238], ["Hf", 0.8491, 0.5483, 0.7704], ["O", 0.3717, 0.0656, 0.7349], ["O", 0.3459, 0.7907, 0.7152], ["O", 0.3972, 0.8767, 0.983], ["Sr", 0.3013, 0.604, 0.542], ["O", 0.74, 0.7249, 0.8856], ["O", 0.0136, 0.536, 0.4225], ["Sr", 0.5592, 0.0678, 0.7015], ["O", 0.0689, 0.7264, 0.6885], ["O", 0.854, 0.6412, 0.4908], ["O", 0.6013, 0.8335, 0.708], ["Sr", 0.0913, 0.3287, 0.7629], ["Sr", 0.9979, 0.1275, 0.6008], ["O", 0.4349, 0.2615, 0.9632], ["O", 0.9069, 0.9187, 0.73], ["O", 0.5844, 0.8276, 0.8171], ["Sr", 0.8558, 0.9972, 0.5294], ["Sr", 0.7491, 0.0043, 0.431], ["O", 0.2111, 0.7041, 0.4206], ["O", 0.2964, 0.0413, 0.4867], ["Sr", 0.5719, 0.0903, 0.6079], ["O", 0.1233, 0.8212, 0.7599], ["O", 0.8553, 0.3044, 0.9748], ["O", 0.5996, 0.0594, 0.7661], ["Sr", 0.0246, 0.0133, 0.7817], ["Sr", 0.024, 0.9967, 0.9454], ["O", 0.5337, 0.0314, 0.4214], ["Sr", 0.2952, 0.2645, 0.7076], ["Sr", 0.6636, 0.6344, 0.8311], ["O", 0.505, 0.2776, 0.733], ["O", 0.8743, 0.3771, 0.3941], ["Sr", 0.5157, 0.0248, 0.5161], ["Sr", 0.9995, 0.7101, 0.5403], ["O", 0.1285, 0.1274, 0.8866], ["Sr", 0.2031, 0.4152, 0.6188], ["O", 0.0424, 0.2065, 0.8158]]}, "definitions": "The barrier for holes is the channel's valence edge less the insulator's, and that for electrons is the insulator's conduction edge less the channel's. By our own rule, the glass's valence edge passes over one filled level for every 20 anions, which in oxides usually puts it 0.2 to 0.7 eV under the highest, and with nitrogen can put it further. Its conduction edge passes over up to as many empty levels that are spread over fewer than ten atoms.", "run_times": ["r²SCAN and HSE06 on the channel's crystal in our DFT code (8 atoms): 44 s on 16 vCPUs (Intel Xeon).", "melt, quench and vibrations of the glass with PET-MAD, 6 runs (101 atoms): 1,676 to 2,300 s each on 4 vCPUs (AMD EPYC).", "r²SCAN relaxation of the glass in our DFT code, 6 runs (101 atoms): 177 to 841 s each on 16 vCPUs (AMD EPYC, Intel Xeon).", "levels of the glass in our DFT code, once with HSE06 and twice with dielectric-dependent PBE0, 6 runs (101 atoms): 343 to 784 s each on 16 vCPUs (AMD EPYC).", "melt and quench of the insulator on the channel with PET-MAD, 10 runs (228 atoms): 1,097 to 1,557 s each on 16 vCPUs (AMD EPYC).", "r²SCAN relaxation of the stack in our DFT code, 10 runs (228 atoms): 439 to 788 s each on 16 vCPUs (AMD EPYC, Intel Xeon)."]}